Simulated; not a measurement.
{"formula": "La2O2(SO4)", "space_group": "C2/c", "property": "quasiparticle band gap", "method": {"name": "G₀W₀ from r²SCAN with the DFT code's correction for the incomplete basis and the self-energy's off-diagonal terms, without phonons or spin–orbit coupling, but for the values that name the coupling", "program": "The DFT code, with the basis correction and the off-diagonal terms from", "known_error": "In our tests on 3 compounds of La or Th, G₀W₀ from r²SCAN with the basis correction and the off-diagonal terms missed 3 measured band gaps by 0.4 eV on average (by 7% in the median) and by 0.6 at worst, and was always too wide. Spin–orbit coupling was included in those tests."}, "notes": ["For the gap with spin–orbit coupling, each band edge is moved as the coupling moves it in r²SCAN.", "Excitons absorb light below this gap: by some tens of meV in a covalent semiconductor, by up to several tenths of an eV in an oxide, and by 1 to 4 eV where molecular ions or separate groups, such as NO₂⁻ or VO₄³⁻, hold them.", "Coordinates of k are in the reciprocal axes of the conventional cell."], "structure": {"cell": {"a": 14.409, "b": 4.288, "c": 8.389, "beta": 107.05}, "sites": [["La", "8f", 0.1673, 0.0057, 0.0836], ["S", "4e", 0, 0.442, 0.25], ["O", "8f", 0.001, 0.2387, 0.3941], ["O", "8f", 0.0888, 0.3657, 0.7931], ["O", "8f", 0.2473, 0.4869, 0.6236]], "relaxed_in": "r²SCAN", "starting_structure": "a calculated one from the Materials Project"}, "values": {"band_gap_eV": 7.62, "gap_type": "indirect", "valence_top_at": "near k = (0.87, 0.33, −0.6)", "conduction_bottom_at": "Γ", "least_direct_gap_eV": 7.73, "least_direct_gap_at": "near k = (0.62, 0.36, −0.2)", "numerical_error_eV": 0.27, "quasiparticle_weight_at_valence_top": 0.77, "quasiparticle_weight_at_conduction_bottom": 0.8, "gap_between_the_same_states_in_r²SCAN_eV": 5.31, "gap_between_the_same_states_with_bare_exchange_eV": 19.0, "band_gap_with_spin_orbit_eV": 7.62, "least_direct_gap_with_spin_orbit_eV": 7.71}, "measured": ["Measured: band gap 5.3 eV (monoclinic)."], "ground_state": {"method": "r²SCAN", "program": "dft", "energy_above_hull_meV_per_atom": 0, "band_gap_eV": 5.29, "magnetic_order": "none"}, "notes_on_the_results": {"notes": ["On 30 k-points, with the screening and the empty bands cut off at 100 eV, G₀W₀'s gap is an unconverged 8.59 eV between the two states that form the edges with the basis correction, but before the bands mix. Extrapolating the mesh, from 12 and 30 points, changes that by −0.06 eV. The DFT code's own correction for the incomplete basis, taken from two further runs on that finer mesh, one without it and one with it and with the program's own choice of bands and screening cutoff, changes it by −0.28 eV. The self-energy's off-diagonal terms, which let the bands mix, are from one more run on that mesh, with more bands, and change the gap by −0.63 eV. An edge lies between the mesh's points, where the correction is interpolated. The numerical error is about ±0.27 eV, mostly from the basis. The basis's share of that error isn't measured for this crystal, but is taken as 40% of the correction, and at least 0.25 eV. That of the mixing is taken as 1% of the gap.", "Leaving out phonons usually makes so wide a gap wider than the real one, but G₀W₀ itself can fall short here, and the two errors then partly cancel: against measured gaps with the phonons' narrowing removed, G₀W₀ from r²SCAN (with an extrapolated basis) was 0.3 eV too narrow in MgO and 0.9 in LiF.", "r²SCAN can mix the empty f levels of La with the d levels, which the off-diagonal terms can undo.", "The weights Z, the gaps between the same states and any remark on the bands' order are for the states before they mix.", "The compact f levels of La converge very slowly with the basis in GW, so where they form a band edge, the gap rests on the DFT code's correction for that basis, and may be off by a few tenths of an eV.", "Spin–orbit coupling changes r²SCAN's gap by under 0.02 eV.", "The quasiparticle equation is linearised, but for the off-diagonal terms' effect, which is the difference between its roots with and without them. The weights Z are from the runs without the basis correction.", "The DFT code gives the quasiparticle levels and their correction for the basis, and our own scripts extrapolate them in k-points and interpolate them onto a denser mesh of k-points."]}, "run_times": {"this_property": ["G₀W₀@r²SCAN quasiparticle energies with their ground state (18 atoms, 12 k-points, 627 bands, 100 eV screening cutoff): 52 s on 4 vCPUs (AMD EPYC).", "G₀W₀@r²SCAN quasiparticle energies with their ground state (18 atoms, 30 k-points, 627 bands, 100 eV screening cutoff): 53 s on 16 vCPUs (AMD EPYC).", "r²SCAN single point with band energies, 2 runs (18 atoms, 36 k-points): 11 s (bands at 2 k-points) and 12 s (bands at 11 k-points) on 4 vCPUs (AMD EPYC).", "G₀W₀@r²SCAN quasiparticle energies without the basis correction, with their ground state (18 atoms, 30 k-points, 627 bands, 100 eV screening cutoff): 5.5 min on 4 vCPUs (Intel Xeon).", "G₀W₀@r²SCAN quasiparticle energies with the basis correction, with their ground state (18 atoms, 30 k-points, 469 bands, 100 eV screening cutoff): 7.8 min on 4 vCPUs (Intel Xeon).", "G₀W₀@r²SCAN quasiparticle energies with the basis correction and off-diagonal terms, with their ground state (18 atoms, 30 k-points, 567 bands, 100 eV screening cutoff): 14 min on 4 vCPUs (Intel Xeon).", "r²SCAN+SOC single point with band energies (18 atoms, 36 k-points, with a search for the band edges over many further k-points): 25 s on 16 vCPUs (AMD EPYC).", "Together these used 2.3 vCPU-hours."]}}